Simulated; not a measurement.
{"formula": "ZnSiP", "space_group": "C2/m", "property": "phonon spectrum", "method": {"name": "harmonic phonons by finite displacements in r²SCAN", "program": "The DFT code for the forces and phonopy 4.13 for the interpolation, with our own scripts for the force constants and sums", "known_error": "In our tests on crystals that r²SCAN makes metals without moments, the entropy at 298 K was typically 2% from the measured one and at worst 13% too low (13 crystals), the highest optical frequency at Γ, without any longitudinal shift, typically 4% and at worst 14% (14), and the zone's boundary wasn't tested."}, "notes": ["The force constants are from frozen waves at 6 distinct wavevectors, on a superlattice that is at least 7 Å across. The softest waves were calculated again with more k-points.", "The electrons are smeared by 0.15 eV, which weakens any anomaly that comes from the Fermi surface.", "The sums over the modes are given whether or not the crystal survives to each temperature, and leave out anharmonicity, thermal expansion and the electrons' part.", "The k-points can move a metal's low modes far: in our tests a denser mesh raised one by half in one metal, and made a large imaginary one real in another.", "An instability that the Fermi surface causes between the calculated wavevectors could be missed, as could a weak one to a uniform strain.", "The Debye temperature is that of a Debye spectrum with the same mean frequency, and can lie far from the usual one, which rests on the sound waves.", "The dispersion's lines are in the reciprocal axes of the conventional cell, and run from Γ up to the wave that doubles the primitive cell. A point with * is interpolated, which is least sure for the lowest branches, and can make a real mode imaginary. On a superlattice under 10 Å across, a low mode with * can be off by half or more, as one was in our test of HfVGe.", "Wavevectors q are in the reciprocal axes of the conventional cell."], "caution": "Some of these results are doubtful; see the notes after them.", "values": {"has_imaginary_modes": null, "highest_frequency_cm-1": 494, "optical_frequencies_at_gamma_cm-1": [35, 66, 74, 83, 96, 153, 292, 322, 336, 347, 357, 416, 476, 478, 494], "frequencies_at_zone_boundary_cm-1": {"q = (0, 0, 1/2)": [7, 46, 50, 51, 62, 71, 99, 104, 175, 268, 327, 330, 351, 354, 450, 474, 475, 489], "q = (1, 0, 1/2)": [63, 75, 76, 85, 144, 152, 169, 211, 247, 324, 341, 342, 346, 371, 373, 434, 444, 450], "q = (1, 0, 0)": [67, 70, 73, 94, 129, 138, 162, 222, 236, 335, 343, 347, 352, 376, 376, 434, 438, 453], "q = (1/2, 1/2, 1/2)": [71, 77, 83, 90, 129, 147, 157, 217, 242, 338, 344, 354, 357, 366, 379, 426, 438, 460], "q = (1/2, 1/2, 0)": [76, 77, 82, 85, 149, 158, 165, 220, 232, 327, 343, 350, 356, 362, 372, 433, 436, 459]}, "dispersion_cm-1": {"(ζ, 0, 0)": {"ζ = 0": [0, 0, 0, 35, 66, 74, 83, 96, 153, 292, 322, 336, 347, 357, 416, 476, 478, 494], "ζ = 1/4*": [26, 39, 40, 73, 77, 85, 98, 121, 162, 286, 324, 337, 349, 357, 416, 471, 475, 487], "ζ = 1/2*": [46, 54, 67, 89, 94, 108, 143, 188, 192, 272, 328, 341, 354, 358, 415, 457, 464, 472], "ζ = 3/4*": [60, 66, 72, 95, 121, 123, 168, 211, 234, 295, 333, 346, 356, 364, 405, 443, 443, 459], "ζ = 1": [67, 70, 73, 94, 129, 138, 162, 222, 236, 335, 343, 347, 352, 376, 376, 434, 438, 453]}, "(0, ζ, 0)": {"ζ = 0": [0, 0, 0, 35, 66, 74, 83, 96, 153, 292, 322, 336, 347, 357, 416, 476, 478, 494], "ζ = 1/4*": [48, 62, 79, 83, 92, 119, 126, 168, 178, 273, 335, 339, 354, 360, 405, 459, 465, 482], "ζ = 1/2*": [73, 78, 93, 113, 129, 166, 204, 210, 228, 301, 337, 340, 358, 371, 380, 435, 436, 457], "ζ = 3/4*": [75, 89, 108, 110, 143, 152, 213, 223, 226, 327, 337, 338, 343, 375, 378, 434, 440, 442], "ζ = 1": [67, 70, 73, 94, 129, 138, 162, 222, 236, 335, 343, 347, 352, 376, 376, 434, 438, 453]}, "(0, 0, ζ)": {"ζ = 0": [0, 0, 0, 35, 66, 74, 83, 96, 153, 292, 322, 336, 347, 357, 416, 476, 478, 494], "ζ = 1/8*": [7, 14, 27, 36, 67, 74, 82, 98, 156, 288, 323, 335, 348, 356, 421, 476, 477, 494], "ζ = 1/4*": [9, 28, 41, 44, 69, 73, 84, 102, 163, 279, 324, 334, 349, 356, 433, 475, 476, 492], "ζ = 3/8*": [8, 40, 47, 50, 65, 72, 93, 105, 171, 271, 326, 332, 350, 355, 445, 474, 475, 490], "ζ = 1/2": [7, 46, 50, 51, 62, 71, 99, 104, 175, 268, 327, 330, 351, 354, 450, 474, 475, 489]}}, "density_of_states": {"bin_width_cm-1": 25, "percent_of_modes": [0, 1, 7, 13, 6, 5, 6, 3, 5, 3, 2, 1, 2, 12, 11, 3, 2, 8, 8, 1]}, "mean_frequency_cm-1": 255, "mean_frequency_by_element_cm-1": {"Zn": 142, "Si": 322, "P": 300}, "debye_temperature_of_the_mean_frequency_K": 489, "widest_gap_cm-1": 0, "zero_point_energy_meV_per_atom": 47.4, "vibrational_free_energy_meV_per_atom": {"50 K": 47, "100 K": 44, "200 K": 30, "298 K": 6, "600 K": -105, "1000 K": -310}, "vibrational_entropy_J_per_K_mol_atoms": {"50 K": 2.9, "100 K": 8.5, "200 K": 18.7, "298 K": 26.7, "600 K": 42.8, "1000 K": 55.2}, "isochoric_heat_capacity_J_per_K_mol_atoms": {"50 K": 5.4, "100 K": 11.1, "200 K": 18.4, "298 K": 21.5, "600 K": 24.0, "1000 K": 24.6}, "isochoric_specific_heat_at_298_K_J_per_g_K": 0.517, "mean_on_site_force_constant_N_per_m": {"Zn": 110, "Si": 203, "P": 187}, "rms_displacement_along_one_axis_at_298_K_Å": null, "rms_displacement_along_one_axis_at_0_K_Å": null, "rms_displacement_by_axis_at_298_K_Å": null}, "structure": {"cell": {"a": 6.875, "b": 3.97, "c": 8.817, "beta": 108}, "sites": [["Zn", "4i", 0.166, 0, 0.3631], ["Si", "4i", 0.3151, 0, 0.955], ["P", "4i", 0.1859, 0, 0.6851]], "relaxed_in": "r²SCAN", "starting_structure": "a calculated one from the Alexandria database"}, "ground_state": {"method": "r²SCAN", "program": "dft", "energy_above_hull_meV_per_atom": 67, "magnetic_order": "none"}, "notes_on_the_results": {"notes": ["The mode of 7 cm⁻¹ at q = (0, 0, 1/2) is within the calculation's noise of zero, and so might be imaginary.", "The zone's boundary is listed only where a wave doubles the cell. The softest mode there has 63% of its kinetic energy on Zn and 34% on P, and moves the atoms mostly along b.", "The spectrum has no gap wider than 6 cm⁻¹.", "A mode at Γ or on the zone's boundary is too soft, beside the calculation's noise, to be sure of its frequency or that it's real, so the displacements are unsettled and may be far off, and the sums at 50 to 200 K are less sure than the rest.", "It's calculated as a metal, without LO–TO splitting, so if the real crystal has a gap, the top of each band of modes may be too low.", "The remaining notes are on the crystal's structure and ground state.", "The ground state's bands, in r²SCAN, touch or overlap only slightly, and that functional can close a real gap."]}, "run_times": {"this_property": ["r²SCAN single point (6 atoms, 768 k-points): 24 s on 4 vCPUs (AMD EPYC).", "r²SCAN single point, 55 runs: from 9 s (6 atoms, 768 k-points) to 41 s (12 atoms, 924 k-points) on 16 vCPUs (AMD EPYC), summing to 17 min.", "phonopy, phonon spectrum and thermal properties from given force constants (6 atoms): 1 s on 4 vCPUs (Intel Xeon).", "phonopy, phonon density of states from given force constants (6 atoms): 1 s on 4 vCPUs (Intel Xeon).", "phonopy, phonon dispersion from given force constants (6 atoms): 1 s on 4 vCPUs (Intel Xeon).", "Together these used 4.6 vCPU-hours."]}}